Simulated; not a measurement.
{"formula": "CaCr2F12", "space_group": "P-1", "property": "effective masses", "method": {"name": "r²SCAN+U+rVV10 without spin–orbit coupling or phonons, as the bare bands' conductivity masses, averaged over each edge's carriers at 300 K", "program": "The DFT code and BoltzTraP2 26.3.1"}, "notes": ["A carrier's mass is the harmonic mean over directions.", "The distance to the next band is the least at one k-point, among the states within 0.1 eV of the edge.", "A density-of-states mass is that of one band with both spins which would hold as many carriers.", "The moments are held in their order, which a real crystal may have lost at 300 K. Another order, even of nearly the same energy, can halve or double a heavy mass.", "Values are capped at 50 mₑ. A heavier mass is only rough, and the interpolation's noise can make it far too light.", "These masses can depend strongly on the U, and with the same U two codes differed by a quarter in one of our tests. Real carriers in such a crystal may hop as small polarons, which are left out.", "Coordinates of k are in the reciprocal axes of the conventional cell.", "The remaining notes are on the crystal's structure and ground state.", "In our tests on five chlorides and bromides, the gap in r²SCAN with a U was up to 1.5 eV too narrow. We have tested no fluoride, whose gap may be several eV too narrow.", "r²SCAN+U+rVV10 can choose the wrong magnetic order, or give one to a crystal that really has none."], "caution": "Some of these results are doubtful; see the notes after them.", "values": {"electron_mass_mₑ": 12, "electron_masses_by_direction_mₑ": {"at 16° from [101]": 8.0, "at 21° from [1−10]": 11, "at 19° from [11−1]": 25}, "electron_mass_within_layers_mₑ": 13, "electron_density_of_states_mass_mₑ": 5.8, "effective_density_of_conduction_states_at_300_K_per_cm3": 3.5e+20, "conduction_bottom_at": "Γ", "distance_to_the_next_conduction_band_of_its_spin_eV": 0.01, "distance_to_the_conduction_bottom_of_the_other_spin_eV": 0.87, "hole_mass_mₑ": 24, "hole_masses_by_direction_mₑ": {"at 20° from the normal to the bc plane": 13, "at 21° from [1−1−1]": 34, "at 18° from [01−1]": "over 50"}, "hole_mass_within_layers_mₑ": 21, "hole_density_of_states_mass_mₑ": 12, "effective_density_of_valence_states_at_300_K_per_cm3": 1.1e+21, "valence_top_at": "near k = (−0.43, 0.2, 0.45)", "distance_to_the_next_valence_band_of_its_spin_eV": 0.04, "distance_to_the_valence_top_of_the_other_spin_eV": 1.42}, "structure": {"cell": {"a": 4.861, "b": 5.341, "c": 8.671, "alpha": 74.8, "beta": 90.55, "gamma": 64.96}, "sites": [["Ca", "1a", 0, 0, 0], ["Cr", "2i", 0.2441, 0.5215, 0.7241], ["F", "2i", 0.0161, 0.2752, 0.1542], ["F", "2i", -0.0031, 0.7358, 0.549], ["F", "2i", 0.0424, 0.2988, 0.7719], ["F", "2i", 0.4161, 0.7449, 0.7138], ["F", "2i", 0.4871, 0.2878, 0.6303], ["F", "2i", 0.5042, 0.718, 0.0821]], "relaxed_in": "r²SCAN+U+rVV10 (U = 1 eV on Cr)", "starting_structure": "a calculated one from the Materials Project"}, "ground_state": {"method": "r²SCAN+U+rVV10", "program": "dft", "energy_above_hull_meV_per_atom": 0, "magnetic_order": "ferromagnetic", "kind_of_order_is_decided_in_this_method": false}, "notes_on_the_results": {"notes": ["Holes, whose edge lies at a point near k = (−0.43, 0.2, 0.45): 12.9 mₑ at 20° from the normal to the bc plane, 33.7 at 21° from [1−1−1] and 53 at 18° from [01−1], with a harmonic mean of 23.8. Within the layers the mass runs from 14.5 mₑ at 13° from the normal to the bc plane to 38.0 at 11° from b, with a harmonic mean of 21.0. Their density-of-states mass, that of one band with both spins which would hold as many carriers as all their valleys do, is 12.3 mₑ. At the edge's own wavevector, the next band of its spin lies 0.14 eV lower. Among the states within 0.1 eV of the edge, that vertical distance falls to about 0.04 eV. The other spin's edge lies about 1.42 eV lower.", "The gap of these bands, 0.85 eV, is well under HSE06's, 2.81, but HSE06 can overstate the gaps of such compounds, so either may be the nearer.", "The remaining notes are on the crystal's structure and ground state.", "The magnetic order is undecided, since the lowest states are too close to rank with confidence."], "on_the_method": {"known_error": "We have no test on magnets or on bands as narrow as its electrons' and holes', whose masses depend strongly on the functional and the U, and whose real carriers often hop as small polarons."}}, "run_times": {"this_property": ["r²SCAN+U+rVV10 single point with band energies, 5 runs (15 atoms, 224 k-points, spin-polarised): from 21 s (bands at 1 k-point) to 46 s (bands at 162 k-points) on 16 vCPUs (AMD EPYC), summing to 3.1 min.", "BoltzTraP2, band interpolation and Boltzmann transport (15 atoms, 6 bands, 329 irreducible k-points): 5 s on 4 vCPUs (AMD EPYC).", "Together these used 50 vCPU-minutes."]}}